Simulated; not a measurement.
{"formula": "Rb5F6", "space_group": "C2/m", "property": "band gap", "method": {"name": "HSE06, without phonons or spin–orbit coupling", "program": "dft", "known_error": "In our tests HSE06 and r²SCAN disagreed on which magnets are half-metals, as on Co₂MnSi and Co₂FeSi, and we have no test of one spin's gap against measurement."}, "notes": ["HSE06 exaggerates a metal's splitting of the spins, and can make a half-metal of one that really has no such gap, or no moments.", "The calculation keeps the crystal's symmetry, so it could miss a gap that needs orbitals or charges to order, or atoms to pair.", "The remaining notes are on the crystal's structure and ground state.", "r²SCAN can give a metal moments that are too large, or that the real one lacks, and can choose the wrong order."], "caution": "The crystal's structure or ground state is in some doubt; see the notes after the results.", "structure": {"cell": {"a": 6.932, "b": 12.175, "c": 6.753, "beta": 107.32}, "sites": [["Rb", "2a", 0, 0, 0], ["Rb", "4g", 0, 0.3472, 0], ["Rb", "4h", 0, 0.1701, 0.5], ["F", "4i", 0.2269, 0, 0.7514], ["F", "8j", 0.2279, 0.1803, 0.2276]], "relaxed_in": "r²SCAN", "starting_structure": "a calculated one from the Alexandria database"}, "values": {"band_gap_eV": 0.0, "gap_of_one_spin_eV": 8.19, "sizes_of_the_largest_moments_within_atomic_spheres_μB": {"F": 0.18}}, "ground_state": {"method": "r²SCAN", "program": "dft", "energy_above_hull_meV_per_atom": 87, "band_gap_eV": 0.0, "magnetic_order": "ferromagnetic", "kind_of_order_is_decided_in_this_method": false}, "notes_on_the_results": {"notes": ["It is a half-metal in HSE06: the majority spin has a gap of 8.19 eV, with the Fermi level about 0.9 eV above the gap's lower edge.", "In r²SCAN it is a half-metal too.", "The remaining notes are on the crystal's structure and ground state.", "The magnetic order is undecided, since the lowest states are too close to rank with confidence.", "The crystal's carriers and moments are those of holes in its anions' p bands. A functional without exact exchange spreads such holes too far, and so can a hybrid on the same symmetric structure. A real crystal would probably trap them, on single anions or in bonds between two, and not be a magnetic metal."]}, "run_times": {"this_property": ["HSE06 single point with band energies (11 atoms, 4×4×4 k-mesh, bands at 8 k-points, spin-polarised): 81 s on 16 vCPUs (Intel Xeon)."]}}